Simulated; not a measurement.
{"formula": "BiCoOsO6", "space_group": "P312", "property": "band gap", "method": {"name": "HSE06, without phonons or spin–orbit coupling", "program": "dft", "known_error": "In our tests HSE06 and r²SCAN disagreed on which magnets are half-metals, as on Co₂MnSi and Co₂FeSi, and we have no test of one spin's gap against measurement."}, "notes": ["HSE06 exaggerates a metal's splitting of the spins, and can make a half-metal of one that really has no such gap, or no moments.", "The calculation keeps the crystal's symmetry, so it could miss a gap that needs orbitals or charges to order, or atoms to pair.", "Spin–orbit coupling, which is left out, can open a gap in a partly filled 4d or 5d shell.", "An atomic sphere holds only a third to three quarters of a 4d or 5d ion's spin.", "The remaining notes are on the crystal's structure and ground state.", "The magnetic orders were compared without spin–orbit coupling, which is strong on Os, and can change which is lowest.", "r²SCAN+U can choose the wrong magnetic order, or give one to a crystal that really has none."], "caution": "The crystal's structure or ground state is in some doubt; see the notes after the results.", "values": {"band_gap_eV": 0.0, "sizes_of_the_largest_moments_within_atomic_spheres_μB": {"Os": 1.03}}, "structure": {"cell": {"a": 5.054, "c": 4.888}, "sites": [["Bi", "1a", 0, 0, 0], ["Co", "1d", "1/3", "2/3", 0.5], ["Os", "1f", "2/3", "1/3", 0.5], ["O", "6l", 0.0031, 0.3746, 0.2849]], "relaxed_in": "r²SCAN+U (U = 2.3 eV on Co)", "starting_structure": "a calculated one from the Alexandria database"}, "ground_state": {"method": "r²SCAN+U", "program": "dft", "energy_above_hull_meV_per_atom": 53, "band_gap_eV": 0.0, "band_gap_with_spin_orbit_eV": 0.0, "magnetic_order": "ferromagnetic"}, "notes_on_the_results": {"notes": ["It is a half-metal in HSE06: the minority spin has a gap of 1.37 eV, with the Fermi level about 0.4 eV above the gap's lower edge.", "In r²SCAN+U it is a half-metal too.", "The remaining notes are on the crystal's structure and ground state.", "The Os ions lie on a symmetry axis and, by a rough count from the net moment, may have their d level partly filled. Uniform strains that split it led to no clearly lower state, but no run started from a Jahn–Teller distortion that alternates from ion to ion. So r²SCAN+U could have missed a gap that needs such a distortion, or an order of the orbitals or charges.", "The crystal comes out as a metal with its U, which suits insulators: a U favours moments, and an order of charges or orbitals that would open a gap can be missed.", "Spin–orbit coupling takes the ground state's density of states at the Fermi level from 0.44 to 0.28 per eV per atom."]}, "run_times": {"this_property": ["HSE06 single point with band energies, 2 runs (9 atoms, 150 k-points, bands at 6 k-points, spin-polarised): 84 s to 1.7 min each on 16 vCPUs (Intel Xeon).", "PBEsol+U single point, 6 runs (9 atoms, 3×3×3 k-mesh, spin-polarised): 6 to 8 s each on 4 vCPUs (Intel Xeon), summing to 39 s.", "PBEsol+U search for the lowest filling of the orbitals (9 atoms, 3×3×3 k-mesh, spin-polarised, light settings): 64 s on 4 vCPUs (Intel Xeon).", "Together these used 56 vCPU-minutes."]}}